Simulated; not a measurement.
{"material": "amorphous Si₀.₆La₀.₄O₁.₈ on monolayer MoS₂", "family": "amorphous insulators on monolayer channels", "design": {"channel": "MoS2", "host": "Si", "guest": "La", "share": 0.4, "nitrogen": 0}, "what": "one periodic stack of amorphous Si₀.₆La₀.₄O₁.₈ and monolayer MoS₂, with two interfaces", "formula": "La16Mo12H8O76S24Si24", "method": "A stack is periodic, with one perfect trigonal prismatic sheet of 12 formula units between the two faces of a film of the insulator. The film was melted and quenched alone by the learned potential PET-MAD, with every mass set to 25 u, and four hydrogens on each face, which extra anions balance (two H₂O in an oxide). Restraints kept it within 21 Å, the anions apart, and each hydrogen on an anion near its face. That potential, with D3's dispersion, laid the sheet on the film and set the stack's height. Then r²SCAN+rVV10 relaxed its atoms for up to about eight steps at Γ, and r²SCAN at one other k-point lined up the sheet and the film's middle by the potentials at their atoms. The insulator's edges are medians over 6 cells of the glass alone, which PET-MAD quenched and r²SCAN relaxed. They are from PBE0 with 1/ε∞ of exact exchange, in one snapshot of PET-MAD's zero-point and 300 K vibrations. The sheet is cut from the 2H crystal, as r²SCAN+rVV10 relaxes that. Its edges are the free sheet's in HSE06, each moved as spin–orbit coupling moves r²SCAN's. The code is our DFT code, but for the crystal, the spin–orbit shifts and the glass's ε∞, which are VASP's.", "check_against_measurements": {"summary": "This method failed its check, against 20 barriers for holes by photoemission on MoS₂ and WS₂ of one or more layers. A change of insulator was 1.31 eV off (root mean square), where 0.5 was allowed and predicting no change gives 1.28. The values were 1.0 eV off, and the worst, one each of TiO₂ and ZnO, 2.5 eV. Three changes of channel on silica were 0.95 eV off, against 0.57. Six conduction edges by internal photoemission were from 0.4 eV too low to 1.4 eV too high. These figures are from before hydrogen was tethered to the anions in the melt. The channel's gap, which the barrier for electrons subtracts, is unchecked, as are the density, the permittivity and the bonds.", "properties": {}}, "caveats": ["The barriers rest on the dipoles of the film's faces, which the potential and the assumed amount of hydrogen set, and the standard errors leave that out. The potential feels no long-range field, and nothing keeps a film unpolarised. So a stack's barriers are for the film's middle, between faces whose own can differ by 2 eV. An insulator that is grown on a sheet may meet it quite differently, and its screening of the sheet's gap isn't included.", "A stack has a gap if r²SCAN gives it over 0.3 eV at its one k-point. The others are averaged in, and the mean is unsound if they are the majority.", "By our own rule, a cell is partly crystallised if its cations' strongest Bragg peak is over half a perfect crystal's. Glassy ones have 0.15 to 0.4 of it, and some lie between.", "The hybrid's gaps of these glasses can miss those of real films by about 2 eV either way. Silica's is 9.9 eV against a measured 8.9 (Afanas'ev and Stesmans, 2000).", "The quick quench leaves defects in some films, such as molecules of water, or silicon with under four anions."], "against_photoemission": "This very pair wasn't compared. In the check's SiO₂ on monolayer MoS₂, the insulator's conduction edge over the channel's valence edge is 1.41 eV above one group's measured value. In the check's SiO₂ on multilayer MoS₂, the insulator's conduction edge over the channel's valence edge is 0.97 eV above one group's measured value. This design may miss by another amount.", "this_stack": {"electron_barrier_ev": 4.124, "hole_barrier_ev": 1.142, "r2scan_gap_at_one_k_point_ev": 1.679}, "mean_of_all_stacks": {"electron_barrier_ev": 3.335, "hole_barrier_ev": 1.93, "percent_with_a_gap": 100.0}, "partly_crystallised": false, "strongest_bragg_peak_of_the_cations": 0.195, "closest_pair_across_without_hydrogen": {"atoms": "S–O", "angstrom": 2.97}, "hydrogens_on_no_anion": 0, "oxygens_with_two_or_more_hydrogens": 1, "silicons_with_under_four_anions": 0, "quench_ps": 14.1, "structure_from_learned_potential": {"lattice_angstrom": [[11.0, 0.0, 0.0], [-5.5, 9.526, 0.0], [0.0, 0.0, 25.682]], "sites_fractional": [["Mo", 0.159, 0.6744, 0.0517], ["S", 0.8233, 0.3404, 0.9909], ["S", 0.8221, 0.3402, 0.1121], ["Mo", 0.324, 0.0072, 0.052], ["S", 0.9902, 0.673, 0.9921], ["S", 0.9905, 0.6752, 0.111], ["Mo", 0.1574, 0.1732, 0.0529], ["S", 0.8217, 0.8413, 0.9915], ["S", 0.8221, 0.8405, 0.1122], ["Mo", 0.3235, 0.5081, 0.0523], ["S", 0.9908, 0.1737, 0.9922], ["S", 0.9888, 0.1735, 0.1122], ["Mo", 0.4902, 0.8407, 0.0514], ["S", 0.1575, 0.5076, 0.9913], ["S", 0.1568, 0.508, 0.1126], ["Mo", 0.49, 0.3402, 0.0523], ["S", 0.1572, 0.0078, 0.9919], ["S", 0.1571, 0.0066, 0.1128], ["Mo", 0.6552, 0.6738, 0.0517], ["S", 0.3218, 0.3399, 0.9926], ["S", 0.324, 0.3416, 0.1131], ["Mo", 0.8215, 0.0065, 0.0521], ["S", 0.4889, 0.6734, 0.991], ["S", 0.4902, 0.6751, 0.1123], ["Mo", 0.6568, 0.1736, 0.0515], ["S", 0.324, 0.8416, 0.991], ["S", 0.3245, 0.8413, 0.1123], ["Mo", 0.822, 0.5057, 0.0517], ["S", 0.4897, 0.1737, 0.9914], ["S", 0.4907, 0.1735, 0.1124], ["Mo", 0.9896, 0.842, 0.0518], ["S", 0.6561, 0.5072, 0.9915], ["S", 0.6568, 0.5081, 0.1124], ["Mo", 0.9899, 0.3417, 0.0518], ["S", 0.6572, 0.0075, 0.9909], ["S", 0.6559, 0.0074, 0.1121], ["La", 0.5924, 0.2051, 0.7573], ["La", 0.9098, 0.0988, 0.4315], ["O", 0.9444, 0.8383, 0.3744], ["O", 0.0991, 0.1644, 0.6984], ["O", 0.9268, 0.3689, 0.3804], ["O", 0.5082, 0.9383, 0.3628], ["O", 0.9822, 0.8315, 0.891], ["O", 0.7469, 0.5569, 0.6344], ["O", 0.6893, 0.1022, 0.4307], ["Si", 0.9743, 0.3797, 0.5303], ["O", 0.0859, 0.9769, 0.8052], ["O", 0.1561, 0.4634, 0.6839], ["O", 0.3042, 0.696, 0.5646], ["Si", 0.425, 0.151, 0.5473], ["O", 0.1295, 0.8049, 0.6241], ["Si", 0.9872, 0.5919, 0.281], ["O", 0.4794, 0.6333, 0.6142], ["O", 0.5243, 0.2071, 0.5973], ["O", 0.2704, 0.0886, 0.4139], ["Si", 0.3805, 0.4337, 0.3238], ["Si", 0.3302, 0.8561, 0.807], ["O", 0.4869, 0.6956, 0.4241], ["Si", 0.454, 0.5691, 0.464], ["O", 0.9562, 0.3032, 0.2241], ["O", 0.7344, 0.8797, 0.4692], ["O", 0.6172, 0.0617, 0.6899], ["O", 0.1678, 0.7534, 0.7921], ["O", 0.8007, 0.9426, 0.65], ["O", 0.9254, 0.6541, 0.7197], ["O", 0.4136, 0.2808, 0.5207], ["Si", 0.4473, 0.7545, 0.6007], ["O", 0.4113, 0.8112, 0.6564], ["O", 0.5615, 0.8948, 0.5701], ["O", 0.0498, 0.4393, 0.7747], ["La", 0.1632, 0.7134, 0.6968], ["O", 0.7296, 0.4531, 0.4018], ["O", 0.2362, 0.3635, 0.7721], ["O", 0.2788, 0.746, 0.4642], ["Si", 0.7955, 0.3848, 0.3632], ["O", 0.2929, 0.3836, 0.2667], ["O", 0.7194, 0.3869, 0.7097], ["O", 0.8405, 0.4831, 0.3105], ["Si", 0.7442, 0.762, 0.504], ["O", 0.253, 0.0622, 0.6613], ["O", 0.1555, 0.8011, 0.3753], ["Si", 0.2437, 0.0708, 0.8244], ["La", 0.0885, 0.8584, 0.46], ["O", 0.7964, 0.2126, 0.7835], ["O", 0.7938, 0.8034, 0.5633], ["Si", 0.0142, 0.3897, 0.647], ["O", 0.4277, 0.8181, 0.8403], ["O", 0.8839, 0.0806, 0.5615], ["O", 0.3867, 0.3243, 0.6983], ["O", 0.5773, 0.6298, 0.5103], ["La", 0.7071, 0.6522, 0.3848], ["Si", 0.9297, 0.3323, 0.8164], ["O", 0.7974, 0.9117, 0.8126], ["Si", 0.3651, 0.3404, 0.7595], ["O", 0.3036, 0.5227, 0.4937], ["Si", 0.2386, 0.2043, 0.6675], ["La", 0.1452, 0.2115, 0.5368], ["La", 0.561, 0.7302, 0.8088], ["O", 0.8138, 0.3192, 0.5424], ["O", 0.0151, 0.2929, 0.4897], ["O", 0.5405, 0.5544, 0.3213], ["O", 0.4552, 0.4251, 0.8808], ["Si", 0.2223, 0.1396, 0.3626], ["O", 0.3462, 0.1966, 0.7842], ["Si", 0.2366, 0.6261, 0.5086], ["O", 0.0671, 0.5446, 0.511], ["O", 0.8909, 0.4459, 0.8442], ["Si", 0.1962, 0.4749, 0.7474], ["Si", 0.6608, 0.08, 0.367], ["La", 0.5056, 0.2608, 0.4329], ["O", 0.6569, 0.226, 0.3511], ["La", 0.0415, 0.3197, 0.3164], ["La", 0.3083, 0.7089, 0.3666], ["O", 0.1703, 0.0149, 0.3186], ["O", 0.706, 0.6176, 0.8449], ["O", 0.0136, 0.7508, 0.2863], ["O", 0.8929, 0.2408, 0.6649], ["O", 0.2732, 0.2848, 0.6125], ["O", 0.0375, 0.9873, 0.5996], ["O", 0.0595, 0.3853, 0.5863], ["O", 0.8341, 0.7086, 0.4717], ["Si", 0.1674, 0.9597, 0.6124], ["La", 0.9547, 0.0355, 0.8732], ["O", 0.959, 0.5039, 0.6523], ["Si", 0.0709, 0.8522, 0.3375], ["O", 0.8, 0.0863, 0.3435], ["O", 0.4028, 0.9158, 0.7468], ["O", 0.2759, 0.4771, 0.3522], ["La", 0.5328, 0.4632, 0.6001], ["La", 0.8629, 0.0588, 0.7267], ["O", 0.2298, 0.1505, 0.8766], ["O", 0.3231, 0.63, 0.7531], ["La", 0.5335, 0.9117, 0.4775], ["O", 0.2609, 0.0222, 0.5585], ["O", 0.3676, 0.2838, 0.3449], ["Si", 0.8291, 0.5263, 0.6787], ["O", 0.4784, 0.4571, 0.4332], ["O", 0.6058, 0.8451, 0.7325], ["O", 0.1147, 0.5735, 0.3017], ["O", 0.3381, 0.9973, 0.8332], ["O", 0.9846, 0.2524, 0.8531], ["La", 0.9406, 0.7147, 0.8114], ["O", 0.5081, 0.468, 0.7838], ["O", 0.6238, 0.3383, 0.836], ["O", 0.1005, 0.1793, 0.3694], ["Si", 0.8717, 0.9512, 0.5953], ["Si", 0.5846, 0.4582, 0.8393], ["O", 0.0471, 0.0282, 0.4793], ["La", 0.7051, 0.136, 0.6018], ["Si", 0.5129, 0.9008, 0.7056], ["O", 0.9528, 0.5429, 0.2197], ["O", 0.4813, 0.0913, 0.5009], ["H", 0.9528, 0.387, 0.2126], ["H", 0.9483, 0.2489, 0.1934], ["H", 0.9844, 0.6137, 0.1927], ["H", 0.325, 0.3453, 0.2401], ["H", 0.3057, 0.2464, 0.8832], ["H", 0.4828, 0.4446, 0.9169], ["H", 0.938, 0.7711, 0.9204], ["H", 0.7872, 0.4006, 0.8489]]}, "structure_after_r2scan": {"lattice_angstrom": [[11.0, 0.0, 0.0], [-5.5, 9.526, 0.0], [0.0, 0.0, 25.682]], "sites_fractional": [["Mo", 0.1078, 0.6606, 0.0515], ["S", 0.7738, 0.3275, 0.9908], ["S", 0.774, 0.3265, 0.1128], ["Mo", 0.2739, 0.9937, 0.0518], ["S", 0.94, 0.6597, 0.9915], ["S", 0.9414, 0.6621, 0.1119], ["Mo", 0.1075, 0.1602, 0.0524], ["S", 0.7727, 0.8271, 0.9912], ["S", 0.7735, 0.8275, 0.1129], ["Mo", 0.2735, 0.4936, 0.052], ["S", 0.9404, 0.1597, 0.9912], ["S", 0.9399, 0.1605, 0.1124], ["Mo", 0.4404, 0.8272, 0.0517], ["S", 0.1076, 0.4939, 0.9906], ["S", 0.107, 0.494, 0.1125], ["Mo", 0.4399, 0.3264, 0.0525], ["S", 0.1068, 0.9937, 0.9914], ["S", 0.1074, 0.9934, 0.1129], ["Mo", 0.6066, 0.6607, 0.0524], ["S", 0.2732, 0.3266, 0.9916], ["S", 0.2737, 0.3272, 0.1133], ["Mo", 0.7728, 0.9934, 0.052], ["S", 0.4403, 0.66, 0.991], ["S", 0.4399, 0.6606, 0.1129], ["Mo", 0.6073, 0.1606, 0.0518], ["S", 0.2742, 0.8274, 0.9906], ["S", 0.2739, 0.827, 0.1125], ["Mo", 0.7742, 0.4931, 0.0524], ["S", 0.4408, 0.1609, 0.991], ["S", 0.4404, 0.1596, 0.1129], ["Mo", 0.9402, 0.8277, 0.0518], ["S", 0.6079, 0.4939, 0.9925], ["S", 0.6071, 0.4937, 0.1132], ["Mo", 0.9406, 0.3278, 0.0515], ["S", 0.6069, 0.994, 0.9908], ["S", 0.6065, 0.9936, 0.1127], ["La", 0.6147, 0.2115, 0.7607], ["La", 0.9253, 0.113, 0.4318], ["O", 0.9609, 0.8407, 0.3704], ["O", 0.1167, 0.1661, 0.7], ["O", 0.9461, 0.3738, 0.3786], ["O", 0.5266, 0.9456, 0.3554], ["O", 0.9483, 0.8168, 0.8961], ["O", 0.7533, 0.5543, 0.6421], ["O", 0.6967, 0.1073, 0.4274], ["Si", 0.9946, 0.3926, 0.5318], ["O", 0.11, 0.9701, 0.8118], ["O", 0.1701, 0.4678, 0.6864], ["O", 0.3316, 0.7134, 0.5586], ["Si", 0.4419, 0.1586, 0.5484], ["O", 0.1464, 0.8069, 0.6229], ["Si", 0.0012, 0.5986, 0.2804], ["O", 0.4922, 0.6393, 0.613], ["O", 0.5401, 0.2157, 0.5987], ["O", 0.2854, 0.0899, 0.4127], ["Si", 0.3988, 0.4346, 0.3211], ["Si", 0.3536, 0.8581, 0.8077], ["O", 0.506, 0.704, 0.4204], ["Si", 0.4721, 0.5776, 0.4605], ["O", 0.9455, 0.2947, 0.2243], ["O", 0.7523, 0.8951, 0.4695], ["O", 0.6318, 0.0725, 0.6896], ["O", 0.189, 0.7554, 0.7961], ["O", 0.8139, 0.9424, 0.6482], ["O", 0.9503, 0.6766, 0.7218], ["O", 0.4295, 0.2871, 0.5211], ["Si", 0.4666, 0.7642, 0.5986], ["O", 0.4278, 0.8204, 0.6543], ["O", 0.5859, 0.9046, 0.5695], ["O", 0.069, 0.4447, 0.7783], ["La", 0.183, 0.7236, 0.6973], ["O", 0.7463, 0.4502, 0.4049], ["O", 0.2515, 0.3646, 0.7734], ["O", 0.295, 0.7525, 0.4594], ["Si", 0.8137, 0.39, 0.3634], ["O", 0.3084, 0.3731, 0.2646], ["O", 0.7513, 0.4117, 0.7247], ["O", 0.8587, 0.5035, 0.3147], ["Si", 0.7591, 0.7717, 0.5015], ["O", 0.2674, 0.0625, 0.6614], ["O", 0.1741, 0.8074, 0.3714], ["Si", 0.2692, 0.0715, 0.8281], ["La", 0.1013, 0.8642, 0.4571], ["O", 0.8174, 0.2134, 0.7868], ["O", 0.8121, 0.8082, 0.5609], ["Si", 0.0286, 0.3988, 0.6492], ["O", 0.4538, 0.8207, 0.8398], ["O", 0.9032, 0.0884, 0.5616], ["O", 0.4029, 0.3228, 0.7001], ["O", 0.5919, 0.6418, 0.5079], ["La", 0.7268, 0.6486, 0.3807], ["Si", 0.9484, 0.3367, 0.8194], ["O", 0.822, 0.9148, 0.8083], ["Si", 0.3791, 0.3394, 0.7608], ["O", 0.3201, 0.5304, 0.4895], ["Si", 0.2553, 0.2057, 0.6682], ["La", 0.1612, 0.2154, 0.5375], ["La", 0.5801, 0.7307, 0.8034], ["O", 0.8334, 0.3328, 0.543], ["O", 0.0342, 0.3033, 0.4918], ["O", 0.5592, 0.553, 0.3169], ["O", 0.4607, 0.4232, 0.8817], ["Si", 0.2387, 0.1444, 0.3621], ["O", 0.3607, 0.1966, 0.7865], ["Si", 0.2553, 0.6351, 0.5047], ["O", 0.0868, 0.5558, 0.5108], ["O", 0.9042, 0.448, 0.8463], ["Si", 0.2131, 0.4786, 0.7493], ["Si", 0.6773, 0.0868, 0.3632], ["La", 0.5212, 0.2634, 0.4337], ["O", 0.678, 0.2347, 0.3463], ["La", 0.0598, 0.3236, 0.3144], ["La", 0.3296, 0.7179, 0.3625], ["O", 0.1876, 0.0233, 0.3164], ["O", 0.7168, 0.6152, 0.8488], ["O", 0.0367, 0.7613, 0.2816], ["O", 0.9067, 0.2477, 0.6652], ["O", 0.2898, 0.2893, 0.614], ["O", 0.0531, 0.9902, 0.5994], ["O", 0.0771, 0.4006, 0.5886], ["O", 0.8465, 0.7174, 0.468], ["Si", 0.1828, 0.9619, 0.6117], ["La", 0.9748, 0.0409, 0.8688], ["O", 0.9731, 0.5121, 0.6578], ["Si", 0.09, 0.8592, 0.3341], ["O", 0.8197, 0.0948, 0.3419], ["O", 0.4181, 0.9173, 0.7467], ["O", 0.2966, 0.4844, 0.3472], ["La", 0.5489, 0.4711, 0.6002], ["La", 0.8778, 0.0607, 0.7237], ["O", 0.2543, 0.1484, 0.8811], ["O", 0.3432, 0.6323, 0.7545], ["La", 0.5475, 0.9165, 0.4771], ["O", 0.2776, 0.0292, 0.5584], ["O", 0.3854, 0.2875, 0.3451], ["Si", 0.8474, 0.5385, 0.6855], ["O", 0.4979, 0.4644, 0.4311], ["O", 0.6223, 0.8534, 0.7295], ["O", 0.127, 0.5743, 0.2979], ["O", 0.3671, 0.0013, 0.8351], ["O", 0.0043, 0.2628, 0.8589], ["La", 0.9596, 0.7106, 0.8141], ["O", 0.523, 0.4661, 0.7855], ["O", 0.6324, 0.335, 0.8418], ["O", 0.1181, 0.1858, 0.3693], ["Si", 0.8875, 0.9551, 0.5937], ["Si", 0.5946, 0.456, 0.842], ["O", 0.063, 0.0359, 0.4776], ["La", 0.7224, 0.1448, 0.6], ["Si", 0.5289, 0.9101, 0.7036], ["O", 0.953, 0.5401, 0.2203], ["O", 0.5024, 0.0998, 0.5031], ["H", 0.9412, 0.3787, 0.2137], ["H", 0.8684, 0.2141, 0.2073], ["H", 0.9645, 0.6072, 0.1938], ["H", 0.3294, 0.3115, 0.2449], ["H", 0.3262, 0.2477, 0.8855], ["H", 0.489, 0.4493, 0.9175], ["H", 0.8501, 0.7463, 0.8994], ["H", 0.8008, 0.4006, 0.8521]]}, "definitions": "The barrier for holes is the channel's valence edge less the insulator's, and that for electrons is the insulator's conduction edge less the channel's. By our own rule, the glass's valence edge passes over one filled level for every 20 anions, which in oxides usually puts it 0.2 to 0.7 eV under the highest, and with nitrogen can put it further. Its conduction edge passes over up to as many empty levels that are spread over fewer than ten atoms.", "run_times": ["r²SCAN and HSE06 on the channel in our DFT code, 2 runs (3 to 12 atoms): 8 to 30 s each on 16 vCPUs (AMD EPYC, Intel Xeon).", "melt, quench and vibrations of the glass with PET-MAD, 6 runs (112 atoms): 1,949 to 2,708 s each on 4 vCPUs (AMD EPYC).", "r²SCAN relaxation of the glass in our DFT code, 6 runs (112 atoms): 209 to 543 s each on 16 vCPUs (AMD EPYC).", "levels of the glass in our DFT code, once with HSE06 and twice with dielectric-dependent PBE0, 6 runs (112 atoms): 307 to 638 s each on 16 vCPUs (AMD EPYC).", "melt and quench of the film with PET-MAD, 16 runs (124 atoms): 899 to 2,274 s each on 4 vCPUs (AMD EPYC, Intel Xeon).", "relaxation of the sheet on the film with PET-MAD and D3, 16 runs (160 atoms): 466 to 1,308 s each on 4 vCPUs (AMD EPYC).", "r²SCAN+rVV10 relaxation of the stack in our DFT code, 16 runs (160 atoms): 60 to 204 s each on 16 vCPUs (AMD EPYC, Intel Xeon)."]}